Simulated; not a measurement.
{"formula": "SrSn2Se4", "space_group": "I222", "property": "spin–orbit splittings at the band edges", "method": {"name": "r²SCAN with spin–orbit coupling", "program": "dft", "known_error": "In our tests on 11 semiconductors with no atom heavier than tellurium, r²SCAN's split-off energies were typically 5% under the measured ones (in Carrier and Wei, arXiv:cond-mat/0403409), while its gaps are usually too narrow, and its spin splittings have had only one test against measurement (Sakano et al., arXiv:1205.3005)."}, "notes": ["The bands, and so the gap, were made self-consistent with spin–orbit coupling, with no atom moved.", "Coordinates of k are in the reciprocal axes of the conventional cell.", "The remaining notes are on the crystal's structure and ground state.", "The gap in r²SCAN+rVV10 is typically 20 to 30% too narrow, by our tests."], "structure": {"cell": {"a": 7.185, "b": 7.503, "c": 7.637}, "sites": [["Sr", "2a", 0, 0, 0], ["Sn", "2c", 0, 0, 0.5], ["Sn", "2d", 0, 0.5, 0], ["Se", "8k", 0.2069, 0.1957, 0.6905]], "relaxed_in": "r²SCAN+rVV10", "starting_structure": "a calculated one from the Alexandria database"}, "values": {"r²SCAN_gap_without_the_coupling_eV": 1.13, "r²SCAN_gap_with_the_coupling_eV": 1.1, "valence_top_at": "near k = (0, 0, 0.52)", "conduction_bottom_at": "near k = (0.49, 0.51, 0.02)", "valence_spin_splitting_meV": 13, "conduction_spin_splitting_meV": 3, "conduction_spin_splitting_coefficient_α_eV_Å": 0.1}, "ground_state": {"method": "r²SCAN+rVV10", "program": "dft", "energy_above_hull_meV_per_atom": 116, "magnetic_order": "none"}, "notes_on_the_results": {"notes": ["Without the coupling, neither edge is a threefold level that lies clear of the other bands, so no split-off energy is given.", "Spins at the valence edge: the band's two branches lie 13 meV apart, with their spins along [0 0 1]. The edge is a valley away from the k-points at which time reversal makes them meet, so it has no linear coefficient. Of such points the band comes nearest to the edge at the zone-boundary point k = (0, 0.5, 0.5), 240 meV lower, near which its branches part by 2αk, with α of 0.10 eV Å roughly along [0 2 3], under 0.05 along [1 0 0], and next to nothing at right angles to both.", "Spins at the conduction edge: the band's two branches lie 3.5 meV apart. The edge lies 0.018 Å⁻¹ from the zone-boundary point k = (0.5, 0.5, 0), where time reversal makes them meet, and under 1 meV lower than the band there. Near that point they part by 2αk, with a linear coefficient α of 0.10 eV Å along [0 0 1], under 0.05 along [2 1 0], and next to nothing at right angles to both. The spins point towards the point or away from it, in a radial pattern, one way where k lies along [3 −2 0] and the other way where it lies across that. Their component along any one axis makes up at most 83% of their squared length, with each direction of k weighted by its splitting squared. Rashba's pattern makes up 3% of the spins' squared length, with the same weights.", "The remaining notes are on the crystal's structure and ground state.", "The crystal's relaxation began in space group C2 with 7 atoms in the primitive cell, and ended within 0.03 Å of the higher symmetry of space group I222.", "Another structure of this formula, in space group Fdd2, lies 69 meV per atom below the crystal."]}, "run_times": {"this_property": ["r²SCAN single point, 2 runs (7 atoms): 9 s (45 k-points) and 20 s (192 k-points) on 4 vCPUs (Intel Xeon).", "r²SCAN single point with band energies, 5 runs (7 atoms, 45 k-points): from 12 s (bands at 15 k-points) to 25 s (bands at 66 k-points) on 4 vCPUs (Intel Xeon), summing to 87 s.", "r²SCAN+SOC single point with band energies (7 atoms, 45 k-points, with a search for the band edges over many further k-points): 43 s on 16 vCPUs (Intel Xeon).", "Together these used 19 vCPU-minutes."]}}